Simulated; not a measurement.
{"formula": "Li2SnP6O18", "space_group": "P1", "property": "Bader charges", "method": {"name": "r²SCAN, with Bader's analysis of the density", "program": "our DFT code", "known_error": "In our tests on over 100 crystals, our DFT code's and VASP's mean charges of an element differed by 0.01 e in the median, and by about 0.3 e at most, in perchlorates, where our DFT code's match a calculation with all the electrons."}, "notes": ["Sites are numbered by element in the order of the structure's list, and are given only where an element's atoms differ by 0.05 e or more.", "A Bader charge is not an oxidation state: in a salt it's usually smaller, and in an alloy it also counts how the atoms share the space.", "Our own script averages the atoms' charges, and gives any maximum of the density on a bond between two like atoms of a non-metal or metalloid to those atoms.", "The values leave out spin–orbit coupling.", "The remaining notes are on the crystal's structure and ground state.", "The gap in r²SCAN is typically 20 to 30% too narrow, by our tests."], "structure": {"cell": {"a": 7.168, "b": 7.49, "c": 7.531, "alpha": 89.32, "beta": 73.93, "gamma": 67.85}, "sites": [["Li", "1a", 0, 0, 0], ["Li", "1a", 0.1812, 0.8263, 0.2679], ["Sn", "1a", 0.4885, 0.3992, 0.6551], ["P", "1a", 0.0489, 0.5637, 0.0115], ["P", "1a", 0.3566, 0.8744, 0.6376], ["P", "1a", 0.443, 0.1201, 0.3525], ["P", "1a", 0.6567, 0.5307, 1.0035], ["P", "1a", 0.7458, 0.9386, 0.5451], ["P", "1a", 0.8877, 0.3122, 0.2468], ["O", "1a", 0.0033, 0.4579, 0.1938], ["O", "1a", 0.0306, 0.1069, 0.2234], ["O", "1a", 0.0622, 0.7465, 0.0634], ["O", "1a", 0.2059, 0.0104, 0.7985], ["O", "1a", 0.2362, 0.4172, 0.8694], ["O", "1a", 0.3371, 0.9719, 0.449], ["O", "1a", 0.3423, 0.6797, 0.6158], ["O", "1a", 0.3556, 0.3015, 0.4903], ["O", "1a", 0.4372, 0.1403, 0.1622], ["O", "1a", 0.4732, 0.6667, 0.1449], ["O", "1a", 0.5977, 0.8241, 0.6287], ["O", "1a", 0.6348, 0.4683, 0.8244], ["O", "1a", 0.6665, 0.1203, 0.6792], ["O", "1a", 0.6811, 0.0038, 0.3599], ["O", "1a", 0.7304, 0.3998, 0.4327], ["O", "1a", 0.7703, 0.3328, 0.0886], ["O", "1a", 0.8455, 0.6065, 0.9433], ["O", "1a", 0.9693, 0.8126, 0.4976]], "relaxed_in": "r²SCAN", "starting_structure": "a calculated one from the Alexandria database"}, "values": {"mean_charges_e": {"Li": 0.92, "Sn": 2.8, "P": 3.87, "O": -1.55}, "charges_of_unlike_sites_e": {"P1": 3.9, "P2": 3.87, "P3": 3.84, "P4": 3.88, "P5": 3.87, "P6": 3.88, "O1": -1.6, "O2": -1.56, "O3": -1.57, "O4": -1.55, "O5": -1.49, "O6": -1.6, "O7": -1.49, "O8": -1.49, "O9": -1.49, "O10": -1.55, "O11": -1.6, "O12": -1.51, "O13": -1.49, "O14": -1.61, "O15": -1.51, "O16": -1.61, "O17": -1.6, "O18": -1.53}, "mean_basin_volumes_Å3": {"Li": 3.4, "Sn": 9.4, "P": 2.9, "O": 17.1}}, "ground_state": {"method": "r²SCAN", "program": "our DFT code", "energy_above_hull_meV_per_atom": 33, "magnetic_order": "none"}, "notes_on_the_results": {"notes": ["The basins leave out 5% of the cell, where the density is under 0.001 electrons per bohr³."]}, "run_times": {"this_property": ["Our DFT code, r²SCAN single point with Bader charges (27 atoms, 120 k-points): 35 s on 16 vCPUs (Intel Xeon)."]}}